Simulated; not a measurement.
{"series": "A metal's adatom takes a ligand from the terrace and desorbs (the metal and its face: Ru on Ru(10-10); the element that it takes: F; the atoms of that element that it already has: 3; its other ligands, which are O atoms: 0)", "what_changes": "the atoms of that element on the cell's terrace", "about": "These values are gathered from the members' own records, and the series may have further members that aren't given here. A pair of members is compared in the methods that have both. The methods disagree on it if two put it in opposite orders, each by more than any stated margin, and it's otherwise too close to tell if one is within that margin. Signs are counted likewise. A percentage is null where the mean size is within the margin. Agreement between methods doesn't show that they're right.", "quantities": [{"quantity": "the barrier to the ligand's uptake, from the lowest earlier minimum, in eV"}, {"quantity": "the reaction energy of the ligand's uptake, to the lowest adsorbed product found, in eV", "methods_and_checks": [{"for": ["1", "4"], "about": "Plane-wave PAW DFT on slabs in the DFT code, with no zero-point terms. A learned potential proposed the structures, r²SCAN+rVV10 converged them, and any other method is a single point on those. This sort of step hasn't been checked against measurements. In a related check of 14 measured bonds of H, O, Cl and I atoms to metals, r²SCAN+rVV10 overbound by a mean 12% (28% in the four with a halogen), where RPBE erred by 5%. The methods' agreement is therefore also counted without them."}, {"for": ["9"], "about": "Plane-wave PAW DFT on slabs in the DFT code, with no zero-point terms. A learned potential proposed the structures, r²SCAN+rVV10 converged them, and any other method is a single point on those. This sort of step hasn't been checked against measurements. In a related check of 14 measured bonds of H, O, Cl and I atoms to metals, r²SCAN+rVV10 overbound by a mean 12% (28% in the four with a halogen), where RPBE erred by 5%. RPBE has no dispersion term, so can put a state that dispersion binds, as it does a large adsorbed molecule, far too high. The methods' agreement is therefore also counted without it."}], "agreement": {"margin": 0.03, "all methods but RPBE": {"on_each_pair's_order": {"agree": 3, "disagree": 0}}, "all methods": {"on_each_pair's_order": {"agree": 2, "disagree": 0, "too_close_to_tell": 1}}, "rev-vdW-DF2 against r²SCAN+rVV10": {"on_each_pair's_order": {"agree": 3, "disagree": 0}, "mean_difference": 0.09, "mean_absolute_difference_as_percent_of_the_mean_size": 32.0}, "RPBE against r²SCAN+rVV10": {"on_each_pair's_order": {"agree": 2, "disagree": 0, "too_close_to_tell": 1}, "mean_difference": 0.227, "mean_absolute_difference_as_percent_of_the_mean_size": 66.0}}}, {"quantity": "the desorption energy of the lowest adsorbed product found, in eV", "methods_and_checks": [{"for": ["1", "4"], "about": "Plane-wave PAW DFT on slabs in the DFT code, with no zero-point terms. A learned potential proposed the structures, r²SCAN+rVV10 converged them, and any other method is a single point on those. This sort of step hasn't been checked against measurements. In a related check of 14 measured bonds of H, O, Cl and I atoms to metals, r²SCAN+rVV10 overbound by a mean 12% (28% in the four with a halogen), where RPBE erred by 5%. The methods' agreement is therefore also counted without them."}, {"for": ["9"], "about": "Plane-wave PAW DFT on slabs in the DFT code, with no zero-point terms. A learned potential proposed the structures, r²SCAN+rVV10 converged them, and any other method is a single point on those. This sort of step hasn't been checked against measurements. In a related check of 14 measured bonds of H, O, Cl and I atoms to metals, r²SCAN+rVV10 overbound by a mean 12% (28% in the four with a halogen), where RPBE erred by 5%. RPBE has no dispersion term, so can put a state that dispersion binds, as it does a large adsorbed molecule, far too high. The methods' agreement is therefore also counted without it."}], "agreement": {"margin": 0.03, "all methods but RPBE": {"on_each_pair's_order": {"agree": 3, "disagree": 0}}, "all methods": {"on_each_pair's_order": {"agree": 3, "disagree": 0}}, "rev-vdW-DF2 against r²SCAN+rVV10": {"on_each_pair's_order": {"agree": 3, "disagree": 0}, "mean_difference": -0.193, "mean_absolute_difference_as_percent_of_the_mean_size": 3.9}, "RPBE against r²SCAN+rVV10": {"on_each_pair's_order": {"agree": 3, "disagree": 0}, "mean_difference": -2.12, "mean_absolute_difference_as_percent_of_the_mean_size": 43.0}}}, {"quantity": "the reaction energy, to the product in the gas, in eV", "methods_and_checks": [{"for": ["1", "4"], "about": "Plane-wave PAW DFT on slabs in the DFT code, with no zero-point terms. A learned potential proposed the structures, r²SCAN+rVV10 converged them, and any other method is a single point on those. This sort of step hasn't been checked against measurements. In a related check of 14 measured bonds of H, O, Cl and I atoms to metals, r²SCAN+rVV10 overbound by a mean 12% (28% in the four with a halogen), where RPBE erred by 5%. The methods' agreement is therefore also counted without them."}, {"for": ["9"], "about": "Plane-wave PAW DFT on slabs in the DFT code, with no zero-point terms. A learned potential proposed the structures, r²SCAN+rVV10 converged them, and any other method is a single point on those. This sort of step hasn't been checked against measurements. In a related check of 14 measured bonds of H, O, Cl and I atoms to metals, r²SCAN+rVV10 overbound by a mean 12% (28% in the four with a halogen), where RPBE erred by 5%. RPBE has no dispersion term, so can put a state that dispersion binds, as it does a large adsorbed molecule, far too high. The methods' agreement is therefore also counted without it."}], "agreement": {"margin": 0.03, "all methods but RPBE": {"on_each_pair's_order": {"agree": 3, "disagree": 0}}, "all methods": {"on_each_pair's_order": {"agree": 3, "disagree": 0}}, "rev-vdW-DF2 against r²SCAN+rVV10": {"on_each_pair's_order": {"agree": 3, "disagree": 0}, "mean_difference": -0.1, "mean_absolute_difference_as_percent_of_the_mean_size": 3.3}, "RPBE against r²SCAN+rVV10": {"on_each_pair's_order": {"agree": 3, "disagree": 0}, "mean_difference": -1.89, "mean_absolute_difference_as_percent_of_the_mean_size": 41.2}}}]}